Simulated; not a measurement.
{"material": "amorphous Si₀.₉Hf₀.₁O₂ on GaP", "family": "amorphous insulators on silicon, germanium and other cubic channels", "design": {"channel": "GaP", "host": "Si", "guest": "Hf", "share": 0.1, "nitrogen": 0}, "what": "one periodic stack of amorphous Si₀.₉Hf₀.₁O₂ and GaP(001), with two interfaces", "formula": "Ga48Hf4O100P40Si40", "method": "A stack is periodic, with two abrupt interfaces on GaP(001), and has no native oxide, interlayer, hydrogen or fixed charge. Both of the channel's faces end in Ga. The insulator has just enough extra anions to take the electrons of the faces' cut bonds. The insulator was melted and quenched between the faces by the learned potential PET-MAD, with every mass set to 25 u, under restraints that keep the channel whole, its back bonds free of anions, the anions apart and the film unpolarised. Then r²SCAN relaxed it for up to about eight steps at one k-point, with the channel's inner planes held, and lined up the two sides by the potentials at their atoms. The insulator's edges are medians over 6 cells of the glass alone, which PET-MAD quenched and r²SCAN relaxed. They are from PBE0 with 1/ε∞ of exact exchange, in one snapshot of PET-MAD's zero-point and 300 K vibrations. The channel's edges are HSE06's at r²SCAN's lattice, with the valence edge raised as spin–orbit coupling raises r²SCAN's. The code is our DFT code, but for the channel's lattice and spin–orbit shift and the glass's ε∞, which are VASP's.", "check_against_measurements": {"summary": "This method failed its check, against internal photoemission from one group on 12 channels and photoemission from seven groups on silicon. Between channels, a change in the insulator's conduction edge over the channel's valence edge was 0.68 eV off (root mean square), where 0.5 was allowed and predicting no change gives 0.70. A change of insulator was 0.69 eV off for electrons, against 0.64, and 0.87 for holes, against 0.92. Without silica, both were about twice as far off as predicting no change. Against internal photoemission, the conduction edges of insulators other than silica lay 0.5 eV too low on silicon, on average, and 0.5 eV too high on germanium. Barriers for holes were 0.7 eV too high on average, and Al₂O₃'s and HfO₂'s on silicon 0.9 to 2.3 eV too high. Nine of the alloy channels weren't compared, SiGe among them. The channel's gap, which the barrier for electrons subtracts, is unchecked, as are the density, the permittivity and the bonds.", "properties": {}}, "caveats": ["The potential feels no long-range field, and it sets where the ions near the interface end up, and so the interface's dipole. Melting eight pairs again in r²SCAN moved their mean barriers by up to 0.7 eV, and the standard errors leave that out.", "A stack has a gap if r²SCAN gives it over 0.3 eV at its one k-point. The others are averaged in, and the mean is unsound if they are the majority.", "By our own rule, a cell is partly crystallised if its cations' strongest Bragg peak is over half a perfect crystal's. Glassy ones have 0.15 to 0.4 of it, and some lie between.", "The hybrid's gaps of these glasses can miss those of real films by about 2 eV either way. Silica's is 9.9 eV against a measured 8.9 (Afanas'ev and Stesmans, 2000)."], "this_stack": {"electron_barrier_ev": 2.779, "hole_barrier_ev": 4.116, "r2scan_gap_at_one_k_point_ev": 2.127}, "mean_of_all_stacks": {"electron_barrier_ev": 2.762, "hole_barrier_ev": 4.133, "percent_with_a_gap": 100.0}, "partly_crystallised": false, "strongest_bragg_peak_of_the_cations": 0.206, "mean_atom_of_the_channel_faces": {"bonds_to_insulator_anions": 1.875, "bonds_to_insulator_cations": 0.0, "bonds_along_the_face": 0.0, "share_with_under_four_bonds": 0.125}, "largest_force_left_ev_angstrom": 0.092, "quench_ps": 13.8, "structure_from_learned_potential": {"lattice_angstrom": [[10.9, 0.0, 0.0], [0.0, 10.9, 0.0], [0.0, 0.0, 33.134]], "sites_fractional": [["Ga", 0.0536, 0.0453, 0.4002], ["Ga", 0.2633, 0.2474, 0.4095], ["Ga", 0.028, 0.5255, 0.4019], ["Ga", 0.2604, 0.7563, 0.4046], ["Ga", 0.5402, 0.0508, 0.4144], ["Ga", 0.7707, 0.2444, 0.4187], ["Ga", 0.4674, 0.4598, 0.408], ["Ga", 0.7462, 0.7498, 0.42], ["P", 0.1329, 0.3753, 0.3683], ["P", 0.3915, 0.132, 0.3678], ["P", 0.1344, 0.8802, 0.3664], ["P", 0.3886, 0.6255, 0.3695], ["P", 0.6395, 0.3764, 0.375], ["P", 0.8831, 0.1308, 0.3704], ["P", 0.6312, 0.8813, 0.3761], ["P", 0.8725, 0.636, 0.3723], ["Ga", 0.0029, 0.256, 0.328], ["Ga", 0.2635, 0.0093, 0.3278], ["Ga", 0.9998, 0.7541, 0.3286], ["Ga", 0.2552, 0.5044, 0.3282], ["Ga", 0.5107, 0.2582, 0.329], ["Ga", 0.7532, 0.9991, 0.3313], ["Ga", 0.5115, 0.7589, 0.3306], ["Ga", 0.7514, 0.5044, 0.3308], ["P", 0.125, 0.125, 0.2878], ["P", 0.375, 0.375, 0.2878], ["P", 0.125, 0.625, 0.2878], ["P", 0.375, 0.875, 0.2878], ["P", 0.625, 0.125, 0.2878], ["P", 0.875, 0.375, 0.2878], ["P", 0.625, 0.625, 0.2878], ["P", 0.875, 0.875, 0.2878], ["Ga", 0.0, 0.0, 0.2467], ["Ga", 0.25, 0.25, 0.2467], ["Ga", 0.0, 0.5, 0.2467], ["Ga", 0.25, 0.75, 0.2467], ["Ga", 0.5, 0.0, 0.2467], ["Ga", 0.75, 0.25, 0.2467], ["Ga", 0.5, 0.5, 0.2467], ["Ga", 0.75, 0.75, 0.2467], ["P", 0.125, 0.375, 0.2056], ["P", 0.375, 0.125, 0.2056], ["P", 0.125, 0.875, 0.2056], ["P", 0.375, 0.625, 0.2056], ["P", 0.625, 0.375, 0.2056], ["P", 0.875, 0.125, 0.2056], ["P", 0.625, 0.875, 0.2056], ["P", 0.875, 0.625, 0.2056], ["Ga", 0.0, 0.25, 0.1645], ["Ga", 0.25, 0.0, 0.1645], ["Ga", 0.0, 0.75, 0.1645], ["Ga", 0.25, 0.5, 0.1645], ["Ga", 0.5, 0.25, 0.1645], ["Ga", 0.75, 0.0, 0.1645], ["Ga", 0.5, 0.75, 0.1645], ["Ga", 0.75, 0.5, 0.1645], ["P", 0.125, 0.125, 0.1234], ["P", 0.375, 0.375, 0.1234], ["P", 0.125, 0.625, 0.1234], ["P", 0.375, 0.875, 0.1234], ["P", 0.625, 0.125, 0.1234], ["P", 0.875, 0.375, 0.1234], ["P", 0.625, 0.625, 0.1234], ["P", 0.875, 0.875, 0.1234], ["Ga", 0.0086, 0.9941, 0.0841], ["Ga", 0.2446, 0.2507, 0.0803], ["Ga", 0.0068, 0.4946, 0.0831], ["Ga", 0.2549, 0.7466, 0.0813], ["Ga", 0.4988, 0.9988, 0.081], ["Ga", 0.7442, 0.2534, 0.0852], ["Ga", 0.4961, 0.5084, 0.0817], ["Ga", 0.7494, 0.7445, 0.0807], ["P", 0.1189, 0.3754, 0.0372], ["P", 0.3739, 0.1271, 0.0404], ["P", 0.1374, 0.8776, 0.04], ["P", 0.3708, 0.6238, 0.037], ["P", 0.6212, 0.3772, 0.0443], ["P", 0.8719, 0.121, 0.0505], ["P", 0.6148, 0.8633, 0.039], ["P", 0.8799, 0.6077, 0.0415], ["Ga", 0.9782, 0.2402, 0.0054], ["Ga", 0.2766, 0.9912, 0.9967], ["Ga", 0.9965, 0.7519, 0.0079], ["Ga", 0.2635, 0.483, 0.9932], ["Ga", 0.4835, 0.2721, 0.0019], ["Ga", 0.7641, 0.9851, 0.0117], ["Ga", 0.4859, 0.7481, 0.9913], ["Ga", 0.7688, 0.4564, 0.0021], ["O", 0.8585, 0.7016, 0.5263], ["Si", 0.4483, 0.0364, 0.6189], ["Si", 0.3943, 0.5658, 0.6106], ["Si", 0.6114, 0.5466, 0.6695], ["O", 0.7401, 0.6167, 0.6795], ["O", 0.0637, 0.1331, 0.9751], ["O", 0.4576, 0.5339, 0.8231], ["O", 0.6905, 0.9385, 0.7614], ["Si", 0.7841, 0.9202, 0.7988], ["Si", 0.2224, 0.2888, 0.5216], ["O", 0.1259, 0.3153, 0.4841], ["O", 0.9459, 0.0848, 0.5879], ["O", 0.0465, 0.0148, 0.7054], ["O", 0.1055, 0.501, 0.5873], ["O", 0.0995, 0.2298, 0.9031], ["Si", 0.481, 0.669, 0.7394], ["O", 0.9317, 0.458, 0.6814], ["O", 0.7757, 0.7744, 0.5976], ["O", 0.1757, 0.5649, 0.9533], ["O", 0.939, 0.7081, 0.6543], ["O", 0.137, 0.0, 0.5473], ["O", 0.4855, 0.1523, 0.8795], ["O", 0.3518, 0.9245, 0.5215], ["O", 0.4287, 0.9461, 0.6565], ["O", 0.8918, 0.8323, 0.7842], ["O", 0.5754, 0.0166, 0.591], ["Si", 0.1262, 0.3169, 0.8646], ["O", 0.613, 0.3091, 0.8408], ["O", 0.613, 0.6653, 0.8614], ["Hf", 0.3619, 0.9047, 0.9106], ["O", 0.0069, 0.6339, 0.8053], ["O", 0.7597, 0.4642, 0.8762], ["Si", 0.1079, 0.1044, 0.9298], ["O", 0.6649, 0.1734, 0.7687], ["Si", 0.8856, 0.098, 0.6329], ["O", 0.0768, 0.2728, 0.719], ["Si", 0.8043, 0.1786, 0.7874], ["O", 0.7098, 0.2116, 0.9064], ["O", 0.6265, 0.6955, 0.5339], ["O", 0.8757, 0.8663, 0.9932], ["O", 0.8261, 0.0554, 0.8149], ["O", 0.342, 0.4225, 0.611], ["O", 0.8987, 0.1629, 0.7506], ["O", 0.8884, 0.3149, 0.4532], ["O", 0.3292, 0.0389, 0.5908], ["O", 0.7138, 0.8586, 0.8357], ["Si", 0.8936, 0.8201, 0.6247], ["Si", 0.6522, 0.809, 0.8757], ["O", 0.2672, 0.6109, 0.6349], ["O", 0.031, 0.7596, 0.951], ["O", 0.6397, 0.2674, 0.5735], ["Si", 0.4252, 0.0848, 0.8395], ["O", 0.494, 0.0344, 0.7288], ["O", 0.8303, 0.2906, 0.9759], ["O", 0.7494, 0.162, 0.6294], ["O", 0.2935, 0.4006, 0.7827], ["Hf", 0.6304, 0.5388, 0.9157], ["O", 0.2893, 0.8152, 0.454], ["Si", 0.1157, 0.6338, 0.4725], ["O", 0.5223, 0.6, 0.6327], ["O", 0.5231, 0.0183, 0.8099], ["O", 0.8302, 0.3052, 0.8119], ["O", 0.6945, 0.5083, 0.8034], ["Si", 0.7334, 0.1889, 0.9538], ["Si", 0.9119, 0.8087, 0.4972], ["O", 0.3247, 0.3962, 0.5238], ["Si", 0.3505, 0.5411, 0.5202], ["Si", 0.989, 0.3761, 0.4817], ["Si", 0.3948, 0.8956, 0.4756], ["Si", 0.2702, 0.2898, 0.8142], ["Hf", 0.8962, 0.8945, 0.9341], ["O", 0.8411, 0.8347, 0.4557], ["O", 0.3652, 0.1815, 0.8079], ["O", 0.9224, 0.3504, 0.6017], ["Hf", 0.7451, 0.3843, 0.6031], ["O", 0.9307, 0.6494, 0.7308], ["O", 0.2538, 0.7658, 0.9141], ["O", 0.9558, 0.2026, 0.6602], ["O", 0.5181, 0.8123, 0.4768], ["O", 0.7531, 0.5353, 0.9565], ["O", 0.1316, 0.2842, 0.5608], ["Si", 0.9847, 0.7293, 0.768], ["O", 0.6617, 0.6393, 0.452], ["O", 0.3511, 0.6241, 0.7586], ["O", 0.3273, 0.9923, 0.8593], ["O", 0.4617, 0.5746, 0.4891], ["O", 0.4266, 0.0188, 0.4523], ["O", 0.3708, 0.3671, 0.9778], ["Si", 0.8877, 0.6045, 0.6864], ["Si", 0.019, 0.3317, 0.6775], ["Si", 0.3295, 0.5376, 0.7979], ["O", 0.5335, 0.8758, 0.8926], ["O", 0.3969, 0.8884, 0.9733], ["O", 0.0492, 0.4429, 0.8592], ["Si", 0.003, 0.969, 0.5629], ["O", 0.5414, 0.3805, 0.9137], ["O", 0.1491, 0.6372, 0.424], ["Si", 0.4183, 0.9287, 0.7048], ["O", 0.5712, 0.6957, 0.7782], ["O", 0.0659, 0.6612, 0.8833], ["O", 0.1034, 0.8101, 0.7534], ["O", 0.0041, 0.8514, 0.5932], ["Si", 0.2798, 0.0314, 0.5448], ["O", 0.1311, 0.0653, 0.7676], ["O", 0.4979, 0.172, 0.6337], ["O", 0.02, 0.0015, 0.9093], ["O", 0.1402, 0.3829, 0.6547], ["O", 0.8651, 0.9538, 0.6469], ["O", 0.2431, 0.0384, 0.9404], ["O", 0.2751, 0.3448, 0.8612], ["O", 0.6551, 0.1453, 0.4381], ["O", 0.9233, 0.9351, 0.5229], ["Si", 0.6194, 0.1552, 0.6045], ["O", 0.2259, 0.5904, 0.8278], ["Si", 0.0257, 0.386, 0.5697], ["O", 0.7517, 0.5426, 0.5774], ["Si", 0.1425, 0.9453, 0.7367], ["O", 0.5314, 0.5596, 0.7106], ["Si", 0.5872, 0.6024, 0.8155], ["O", 0.3574, 0.3675, 0.4334], ["O", 0.0484, 0.7556, 0.4864], ["O", 0.4715, 0.7939, 0.7144], ["Si", 0.5713, 0.6797, 0.4886], ["Si", 0.5819, 0.2645, 0.8862], ["O", 0.2773, 0.9321, 0.7183], ["O", 0.655, 0.4137, 0.6537], ["O", 0.1253, 0.2488, 0.82], ["O", 0.6051, 0.179, 0.9773], ["Si", 0.0366, 0.1376, 0.7359], ["Si", 0.7332, 0.3972, 0.8342], ["O", 0.9507, 0.4087, 0.5277], ["Si", 0.5874, 0.0454, 0.7663], ["O", 0.3909, 0.6039, 0.5629], ["Si", 0.1384, 0.6802, 0.9259], ["O", 0.2217, 0.5962, 0.5028], ["O", 0.7624, 0.803, 0.9085], ["O", 0.2938, 0.1602, 0.5204], ["O", 0.0141, 0.517, 0.4623], ["Si", 0.0851, 0.5804, 0.843], ["O", 0.1545, 0.1337, 0.4293], ["O", 0.7919, 0.0483, 0.9573], ["Si", 0.2046, 0.4756, 0.6236], ["Si", 0.7519, 0.6805, 0.5597], ["O", 0.5296, 0.6615, 0.9472]]}, "structure_after_r2scan": {"lattice_angstrom": [[10.9, 0.0, 0.0], [0.0, 10.9, 0.0], [0.0, 0.0, 33.134]], "sites_fractional": [["Ga", 0.0511, 0.0444, 0.4008], ["Ga", 0.2619, 0.2479, 0.4097], ["Ga", 0.0205, 0.5225, 0.4018], ["Ga", 0.253, 0.7536, 0.4052], ["Ga", 0.5318, 0.0452, 0.4146], ["Ga", 0.7604, 0.2416, 0.4164], ["Ga", 0.4683, 0.4625, 0.4093], ["Ga", 0.7299, 0.7383, 0.4195], ["P", 0.1291, 0.3743, 0.3687], ["P", 0.3883, 0.1299, 0.3678], ["P", 0.1304, 0.879, 0.3664], ["P", 0.384, 0.6244, 0.3704], ["P", 0.6345, 0.3752, 0.3742], ["P", 0.8803, 0.1276, 0.3703], ["P", 0.6251, 0.878, 0.376], ["P", 0.8666, 0.6336, 0.3723], ["Ga", 0.0008, 0.2531, 0.3281], ["Ga", 0.2606, 0.0073, 0.3278], ["Ga", 0.9969, 0.7519, 0.3288], ["Ga", 0.2529, 0.5027, 0.3286], ["Ga", 0.508, 0.2562, 0.3289], ["Ga", 0.7507, 0.9962, 0.3313], ["Ga", 0.5075, 0.756, 0.3305], ["Ga", 0.7493, 0.5017, 0.3302], ["P", 0.125, 0.125, 0.2878], ["P", 0.375, 0.375, 0.2878], ["P", 0.125, 0.625, 0.2878], ["P", 0.375, 0.875, 0.2878], ["P", 0.625, 0.125, 0.2878], ["P", 0.875, 0.375, 0.2878], ["P", 0.625, 0.625, 0.2878], ["P", 0.875, 0.875, 0.2878], ["Ga", 0.0, 0.0, 0.2467], ["Ga", 0.25, 0.25, 0.2467], ["Ga", 0.0, 0.5, 0.2467], ["Ga", 0.25, 0.75, 0.2467], ["Ga", 0.5, 0.0, 0.2467], ["Ga", 0.75, 0.25, 0.2467], ["Ga", 0.5, 0.5, 0.2467], ["Ga", 0.75, 0.75, 0.2467], ["P", 0.125, 0.375, 0.2056], ["P", 0.375, 0.125, 0.2056], ["P", 0.125, 0.875, 0.2056], ["P", 0.375, 0.625, 0.2056], ["P", 0.625, 0.375, 0.2056], ["P", 0.875, 0.125, 0.2056], ["P", 0.625, 0.875, 0.2056], ["P", 0.875, 0.625, 0.2056], ["Ga", 0.0, 0.25, 0.1645], ["Ga", 0.25, 0.0, 0.1645], ["Ga", 0.0, 0.75, 0.1645], ["Ga", 0.25, 0.5, 0.1645], ["Ga", 0.5, 0.25, 0.1645], ["Ga", 0.75, 0.0, 0.1645], ["Ga", 0.5, 0.75, 0.1645], ["Ga", 0.75, 0.5, 0.1645], ["P", 0.125, 0.125, 0.1234], ["P", 0.375, 0.375, 0.1234], ["P", 0.125, 0.625, 0.1234], ["P", 0.375, 0.875, 0.1234], ["P", 0.625, 0.125, 0.1234], ["P", 0.875, 0.375, 0.1234], ["P", 0.625, 0.625, 0.1234], ["P", 0.875, 0.875, 0.1234], ["Ga", 0.0063, 0.9957, 0.0839], ["Ga", 0.2432, 0.2509, 0.08], ["Ga", 0.0044, 0.4959, 0.0828], ["Ga", 0.2533, 0.7475, 0.0811], ["Ga", 0.4976, 0.9987, 0.0808], ["Ga", 0.7422, 0.2552, 0.085], ["Ga", 0.4947, 0.5086, 0.0814], ["Ga", 0.7477, 0.7455, 0.0805], ["P", 0.1141, 0.3737, 0.0368], ["P", 0.3716, 0.1258, 0.0398], ["P", 0.1334, 0.8778, 0.0395], ["P", 0.3672, 0.6223, 0.0366], ["P", 0.6182, 0.3771, 0.0432], ["P", 0.8675, 0.1208, 0.05], ["P", 0.6102, 0.8616, 0.0383], ["P", 0.8749, 0.6069, 0.0409], ["Ga", 0.9715, 0.2396, 0.0044], ["Ga", 0.272, 0.9894, 0.9963], ["Ga", 0.9914, 0.7521, 0.0078], ["Ga", 0.2569, 0.4813, 0.993], ["Ga", 0.4786, 0.2723, 0.0009], ["Ga", 0.7584, 0.9851, 0.0114], ["Ga", 0.4819, 0.7449, 0.99], ["Ga", 0.7658, 0.456, 0.0005], ["O", 0.8465, 0.682, 0.5283], ["Si", 0.4158, 0.0302, 0.6187], ["Si", 0.3673, 0.5532, 0.6112], ["Si", 0.5849, 0.5327, 0.6708], ["O", 0.7127, 0.6059, 0.6794], ["O", 0.0573, 0.1321, 0.9745], ["O", 0.4363, 0.5392, 0.8236], ["O", 0.6672, 0.9337, 0.7592], ["Si", 0.76, 0.9191, 0.797], ["Si", 0.1995, 0.2833, 0.5218], ["O", 0.1079, 0.3133, 0.4835], ["O", 0.9231, 0.0738, 0.5881], ["O", 0.0266, 0.0032, 0.702], ["O", 0.076, 0.4938, 0.5865], ["O", 0.0878, 0.2228, 0.9015], ["Si", 0.4595, 0.6649, 0.739], ["O", 0.904, 0.4483, 0.6815], ["O", 0.7543, 0.7634, 0.5972], ["O", 0.1669, 0.5635, 0.9535], ["O", 0.9119, 0.6991, 0.6556], ["O", 0.1114, 0.9871, 0.5456], ["O", 0.4743, 0.1504, 0.8783], ["O", 0.3342, 0.9223, 0.522], ["O", 0.395, 0.939, 0.6559], ["O", 0.8642, 0.8248, 0.7841], ["O", 0.5409, 0.0095, 0.5899], ["Si", 0.1116, 0.3126, 0.8638], ["O", 0.6018, 0.3026, 0.8389], ["O", 0.6034, 0.6635, 0.8597], ["Hf", 0.3478, 0.9006, 0.91], ["O", 0.9802, 0.6283, 0.8064], ["O", 0.7505, 0.4618, 0.871], ["Si", 0.0983, 0.0999, 0.9294], ["O", 0.6389, 0.1695, 0.7643], ["Si", 0.8574, 0.0874, 0.6321], ["O", 0.0531, 0.2608, 0.7171], ["Si", 0.7794, 0.1757, 0.7819], ["O", 0.7017, 0.2061, 0.9048], ["O", 0.6133, 0.683, 0.5321], ["O", 0.8678, 0.8638, 0.9931], ["O", 0.8034, 0.0563, 0.8108], ["O", 0.3119, 0.4113, 0.6103], ["O", 0.8695, 0.1507, 0.7443], ["O", 0.8756, 0.3172, 0.4501], ["O", 0.2955, 0.035, 0.5912], ["O", 0.692, 0.866, 0.8357], ["Si", 0.8693, 0.8102, 0.6253], ["Si", 0.6391, 0.8064, 0.8754], ["O", 0.2396, 0.6004, 0.6345], ["O", 0.0234, 0.7587, 0.9509], ["O", 0.6067, 0.2619, 0.5738], ["Si", 0.4104, 0.0834, 0.8389], ["O", 0.4667, 0.0253, 0.7275], ["O", 0.8232, 0.2862, 0.9745], ["O", 0.721, 0.1503, 0.627], ["O", 0.2803, 0.4001, 0.782], ["Hf", 0.63, 0.5348, 0.9138], ["O", 0.2736, 0.8161, 0.4545], ["Si", 0.1018, 0.6325, 0.4725], ["O", 0.4941, 0.5836, 0.6343], ["O", 0.5045, 0.0155, 0.8084], ["O", 0.8096, 0.3052, 0.8041], ["O", 0.6684, 0.5044, 0.8001], ["Si", 0.7262, 0.1858, 0.9524], ["Si", 0.8915, 0.7934, 0.4991], ["O", 0.3036, 0.3888, 0.5244], ["Si", 0.3317, 0.5334, 0.5209], ["Si", 0.9719, 0.3755, 0.4804], ["Si", 0.3812, 0.8932, 0.4765], ["Si", 0.2563, 0.2897, 0.8135], ["Hf", 0.8855, 0.8896, 0.934], ["O", 0.8148, 0.8164, 0.4588], ["O", 0.3506, 0.1809, 0.8074], ["O", 0.8945, 0.3389, 0.6], ["Hf", 0.7171, 0.3723, 0.604], ["O", 0.8993, 0.6373, 0.7321], ["O", 0.2415, 0.7605, 0.9116], ["O", 0.9243, 0.1941, 0.6595], ["O", 0.5003, 0.8043, 0.4781], ["O", 0.7567, 0.5276, 0.9532], ["O", 0.106, 0.2776, 0.5603], ["Si", 0.9555, 0.7198, 0.7683], ["O", 0.634, 0.6274, 0.4489], ["O", 0.3286, 0.6262, 0.7588], ["O", 0.3135, 0.9902, 0.8587], ["O", 0.4428, 0.5658, 0.4898], ["O", 0.42, 0.0147, 0.4534], ["O", 0.364, 0.3659, 0.9771], ["Si", 0.8595, 0.5945, 0.6871], ["Si", 0.9905, 0.3218, 0.6767], ["Si", 0.3093, 0.5381, 0.7977], ["O", 0.5195, 0.8694, 0.8933], ["O", 0.3875, 0.8826, 0.9722], ["O", 0.0307, 0.4363, 0.859], ["Si", 0.9799, 0.9564, 0.5637], ["O", 0.5379, 0.3783, 0.9122], ["O", 0.1389, 0.6359, 0.4244], ["Si", 0.3915, 0.9187, 0.704], ["O", 0.5501, 0.6963, 0.7773], ["O", 0.0488, 0.6544, 0.884], ["O", 0.0728, 0.7986, 0.7519], ["O", 0.9837, 0.842, 0.5954], ["Si", 0.2535, 0.0244, 0.5444], ["O", 0.0972, 0.0523, 0.7662], ["O", 0.4689, 0.1638, 0.634], ["O", 0.0103, 0.9956, 0.9097], ["O", 0.1097, 0.3735, 0.6531], ["O", 0.8359, 0.9441, 0.6468], ["O", 0.2346, 0.0356, 0.9397], ["O", 0.2596, 0.3446, 0.8604], ["O", 0.6501, 0.1383, 0.4366], ["O", 0.8954, 0.9193, 0.5253], ["Si", 0.5878, 0.1466, 0.6036], ["O", 0.2018, 0.5868, 0.8266], ["Si", 0.9981, 0.3778, 0.5685], ["O", 0.7254, 0.5312, 0.5792], ["Si", 0.1151, 0.9327, 0.7356], ["O", 0.5074, 0.5494, 0.7123], ["Si", 0.5677, 0.6025, 0.8146], ["O", 0.3585, 0.366, 0.433], ["O", 0.0307, 0.7517, 0.4869], ["O", 0.4507, 0.7852, 0.7117], ["Si", 0.5522, 0.67, 0.4877], ["Si", 0.574, 0.2602, 0.8848], ["O", 0.2529, 0.9176, 0.72], ["O", 0.6298, 0.3997, 0.6554], ["O", 0.1116, 0.2474, 0.8186], ["O", 0.5975, 0.1781, 0.9756], ["Si", 0.0101, 0.125, 0.7325], ["Si", 0.7171, 0.3943, 0.8297], ["O", 0.927, 0.4022, 0.5261], ["Si", 0.5633, 0.0402, 0.764], ["O", 0.371, 0.594, 0.5639], ["Si", 0.1269, 0.676, 0.9254], ["O", 0.2052, 0.593, 0.5035], ["O", 0.752, 0.7981, 0.9073], ["O", 0.2673, 0.1532, 0.5202], ["O", 0.0006, 0.5165, 0.4621], ["Si", 0.0628, 0.5749, 0.8432], ["O", 0.1541, 0.1326, 0.4289], ["O", 0.7838, 0.0447, 0.9563], ["Si", 0.1752, 0.4668, 0.6226], ["Si", 0.7338, 0.6668, 0.5599], ["O", 0.5309, 0.655, 0.9471]]}, "definitions": "The barrier for holes is the channel's valence edge less the insulator's, and that for electrons is the insulator's conduction edge less the channel's. By our own rule, the glass's valence edge passes over one filled level for every 20 anions, which in oxides usually puts it 0.2 to 0.7 eV under the highest, and with nitrogen can put it further. Its conduction edge passes over up to as many empty levels that are spread over fewer than ten atoms.", "run_times": ["r²SCAN and HSE06 on the channel's crystal in our DFT code (8 atoms): 15 s on 16 vCPUs (AMD EPYC).", "melt, quench and vibrations of the glass with PET-MAD, 6 runs (114 atoms): 2,569 to 2,647 s each on 4 vCPUs (AMD EPYC).", "r²SCAN relaxation of the glass in our DFT code, 6 runs (114 atoms): 123 to 323 s each on 16 vCPUs (AMD EPYC, Intel Xeon).", "levels of the glass in our DFT code, once with HSE06 and twice with dielectric-dependent PBE0, 6 runs (114 atoms): 223 to 369 s each on 16 vCPUs (AMD EPYC, Intel Xeon).", "melt and quench of the insulator on the channel with PET-MAD, 10 runs (232 atoms): 702 to 1,213 s each on 16 vCPUs (Intel Xeon).", "r²SCAN relaxation of the stack in our DFT code, 10 runs (232 atoms): 145 to 321 s each on 16 vCPUs (AMD EPYC, Intel Xeon)."]}